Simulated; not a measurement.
{"formula": "YWN3", "space_group": "C2/c", "property": "band gap", "method": {"name": "HSE06, without phonons or spin–orbit coupling, but for the values that name the coupling", "program": "dft", "known_error": "In our tests on 150 semiconductors to which it gave 1 to 4 eV, HSE06 missed the measured gap by 0.3 eV on average, and was up to about 1 eV too narrow in ionic ones."}, "notes": ["HSE06's band edges were sought on its k-mesh, at points where the ground state's bands lie at or near their edges, and where its own levels pointed to a narrower gap. So a place that symmetry doesn't fix is usually taken from those bands, and is only rough.", "The change that spin–orbit coupling makes to the gap is from HSE06 made self-consistent with it.", "Coordinates of k are in the reciprocal axes of the conventional cell."], "values": {"band_gap_eV": 3.39, "gap_type": "indirect", "valence_top_at": "Γ", "conduction_bottom_at": "near k = (0.06, 0.6, 0.01)", "least_direct_gap_eV": 3.55, "least_direct_gap_at": "near k = (0, 0.37, 0)", "band_gap_with_spin_orbit_eV": 3.37, "least_direct_gap_with_spin_orbit_eV": 3.52}, "structure": {"cell": {"a": 10.995, "b": 9.486, "c": 6.237, "beta": 111.23}, "sites": [["Y", "4e", 0, 0.0893, 0.25], ["Y", "4e", 0, 0.7059, 0.25], ["W", "8f", 0.209, 0.4093, 0.2321], ["N", "8f", 0.1112, 0.1097, 0.6535], ["N", "8f", 0.1329, 0.2418, 0.154], ["N", "8f", 0.143, 0.501, 0.4436]], "relaxed_in": "r²SCAN", "starting_structure": "a calculated one from the Materials Project"}, "ground_state": {"method": "r²SCAN", "program": "dft", "energy_above_hull_meV_per_atom": 0, "band_gap_eV": 2.72, "band_gap_with_spin_orbit_eV": 2.7, "magnetic_order": "none"}, "run_times": {"this_property": ["HSE06 single point with band energies, 2 runs (20 atoms): 37 s (12 k-points, bands at 3 k-points) and 7.6 min (36 k-points, bands at 7 k-points) on 16 vCPUs.", "HSE06+SOC single point with band energies (20 atoms, 12 k-points, bands at 3 k-points): 7.4 min on 16 vCPUs (Intel Xeon).", "Together these used 4.2 vCPU-hours."]}}